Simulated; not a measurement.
{"formula": "C3H6BiI2NS2", "space_group": "C2/c", "property": "relaxed structure and formation energy", "method": {"name": "r²SCAN+rVV10", "program": "dft", "known_error": "On molecular and organic crystals with hydrogen in our tests, none with a Hubbard U, it put 14 formation energies 0.1 eV per atom below their measured enthalpies, and made volumes 5% too small, on average. Its competing phases and elements may have used any of our builds. Put on one zero, their energies agreed within 0.13 meV per atom in nine of ten, but about one magnetic run in fifty ended in another state."}, "notes": ["The values with spin–orbit coupling rest on a further run, with no atom moved. All the others leave it out. In our tests on four compounds of Pb, formation energies lay 0.12 eV per atom below measured enthalpies on average without the coupling, and 0.03 below with it.", "The hull is built from a list of measured and predicted phases of these elements, in the same method. Most of those were relaxed by a learned potential and then loosely by DFT, which in a few left the potential's cell as it was.", "Without spin–orbit coupling, which lowers free atoms of Tl, Pb, Bi and Po, the cohesive energy is too high.", "The formation energy leaves out zero-point energy, which matters with so much hydrogen.", "An organic compound can lie far above the hull and still keep, since its bonds change only over high barriers.", "The groups are judged by their atoms' distances, and leave out bonds to metals.", "A label such as H1 counts that element's sites, in the structure's order.", "Without spin–orbit coupling, the gap in r²SCAN+rVV10 of a compound of Pb, Bi or Po can be far wider than the real one, as it is in PbTe and Bi₂Te₃.", "With spin–orbit coupling a gap in r²SCAN+rVV10 is usually too narrow, so it needn't be nearer the real one than the gap without."], "caution": "Some of these results are doubtful; see the notes after them.", "structure": {"cell": {"a": 23.855, "b": 11.144, "c": 8.033, "beta": 92.84}, "sites": [["N", "8f", 0.1586, 0.0087, 0.2661], ["H", "8f", 0.096, 0.1241, 0.7773], ["H", "8f", 0.1086, 0.0716, 0.5738], ["H", "8f", 0.1581, 0.1673, 0.6802], ["H", "8f", 0.224, 0.0583, 0.4372], ["H", "8f", 0.1995, 0.0927, 0.9527], ["H", "8f", 0.2421, -0.0507, 0.288], ["Bi", "8f", 0.0904, 0.375, 0.187], ["C", "8f", 0.1283, 0.0945, 0.6946], ["C", "8f", 0.1399, 0.1195, 0.2406], ["C", "8f", 0.2091, 0.02, 0.8675], ["S", "8f", 0.0769, 0.1418, 0.1297], ["S", "8f", 0.1764, 0.2438, 0.3164], ["I", "8f", 0.0331, 0.3357, 0.5218], ["I", "8f", 0.1623, 0.4111, 0.8813]], "relaxed_in": "r²SCAN+rVV10", "before_relaxation": {"source": "a measured one from the Crystallography Open Database", "space_group": "C2/c", "cell": {"a": 23.8, "b": 11.15, "c": 8.045, "beta": 92.63}, "sites": [["N", "8f", 0.1561, 0.009, 0.2684], ["H", "8f", 0.0867, 0.0944, 0.7472], ["H", "8f", 0.1195, 0.0889, 0.5828], ["H", "8f", 0.1424, 0.1677, 0.7325], ["H", "8f", 0.2062, 0.01, 0.4762], ["H", "8f", 0.2134, 0.1056, 0.8683], ["H", "8f", 0.2398, 0.0161, 0.3132], ["Bi", "8f", 0.0904, 0.3747, 0.1936], ["C", "8f", 0.1233, 0.0946, 0.7019], ["C", "8f", 0.138, 0.1184, 0.2428], ["C", "8f", 0.2084, 0.0202, 0.8649], ["S", "8f", 0.0751, 0.1449, 0.1339], ["S", "8f", 0.1753, 0.2431, 0.3189], ["I", "8f", 0.0325, 0.3369, 0.524], ["I", "8f", 0.1621, 0.4125, 0.8886]]}}, "values": {"formation_energy_eV_per_atom": -0.197, "energy_above_hull_meV_per_atom": 146, "cohesive_energy_eV_per_atom": 3.77, "band_gap_eV": 2.9, "gap_is_direct": false, "least_direct_gap_eV": 2.95, "density_g_per_cm3": 3.63, "volume_Å3_per_atom": 17.77, "magnetic_order": "none", "formation_energy_with_spin_orbit_eV_per_atom": -0.175, "band_gap_with_spin_orbit_eV": 2.14, "least_direct_gap_with_spin_orbit_eV": 2.18, "covalent_groups_of_non_metals_per_formula_unit": {"C3H6NS2": 1}, "dimensions_of_bonding": 1, "is_polar": false, "nearest_neighbours_Å": {"H–C": 1.09, "N–C": 1.32, "C–S": 1.73, "Bi–S": 2.66, "Bi–I": 3.09}, "neighbours": {"N": "3 C (1 at 1.32 and 2 at 1.46 Å)", "H1, H2, H3, H4, H5 and H6": "1 C at 1.09 Å", "Bi": "2 S at 2.66 and 2.69 Å (68° apart) and 5 I at 3.09 to 3.72 Å", "C1 and C3": "3 H at 1.09 Å and 1 N at 1.46 Å", "C2": "1 N at 1.32 Å and 2 S at 1.73 Å", "S1 and S2": "1 C at 1.73 Å and 1 Bi at 2.66 to 2.69 Å (C–S–Bi 87°)", "I1": "3 Bi (1 at 3.11, 1 at 3.35 and 1 at 3.72 Å)", "I2": "2 Bi at 3.09 and 3.29 Å (100° apart)"}, "shortest_distances_of_other_pairs_Å": {"Bi–C": 3.1}, "lowest_mixture_of_other_formulas": [{"formula": "NH4I", "space_group": "P4/nmm", "share_of_atoms": 0.4, "formation_energy_eV_per_atom": -0.499, "structure_is_from": "the Materials Project"}, {"formula": "BiSI", "space_group": "Pnma", "share_of_atoms": 0.2, "formation_energy_eV_per_atom": -0.501, "structure_is_from": "the Materials Project"}, {"formula": "CH4", "space_group": "I-43m", "share_of_atoms": 0.167, "formation_energy_eV_per_atom": -0.258, "structure_is_from": "the Materials Project"}, {"formula": "C", "share_of_atoms": 0.167}, {"formula": "S", "share_of_atoms": 0.067}], "energy_above_that_mixture_meV_per_atom": 146}, "measured": ["Measured at 100 K: a = 23.800 Å, b = 11.150 Å, c = 8.045 Å and β = 92.63° (Arda et al., RSC Advances, 2016; COD 7224677). The relaxed volume is the same. In the measured cell, the relaxed fractional coordinates put every atom but H within 0.14 Å of its measured place, and every H within 0.79 Å. A measured place of H is often rough, above all where it was found with X-rays, which hardly see H and put it too near the atom that it is bonded to.", "Measured: volume 17.77 Å³/atom (100 K, diffraction)."], "notes_on_the_results": {"notes": ["DFT reaches this structure both by itself and after a learned potential has taken the relaxation's first steps. No distortion of lower symmetry was looked for, except any that an order of spins or orbitals brings, so the crystal may be unstable against one.", "Through its 2 S and 5 I, Bi shares edges with 4 Bi. That count leaves out N and C.", "The strongest bonds, judged by their lengths, form chains, and the shortest contact between those is H–C at 2.79 Å. Between atoms other than H it is N–C at 3.48 Å.", "The formation energy is relative to N₂ molecules, H₂ molecules, rhombohedral Bi, graphite, orthorhombic S₈ and solid I₂.", "No moments survive from a start with parallel spins.", "The band gap is indirect, from a point near k = (0.79, 0, −0.32) to a point near k = (0, 0.33, 0.2). At their nearest, the two edges' k-points lie 0.29 Å⁻¹ apart. The least direct gap lies at a point near k = (0, 0.44, 0.2). Here k is in the reciprocal axes of the conventional cell.", "Its band edges weren't searched for again with spin–orbit coupling, so its gap with that may be too wide."]}, "run_times": {"relaxation_and_ground_state": ["The learned potential PET-MAD, first guess at the structure, which DFT may not use (60 atoms): 36 s on 4 vCPUs (AMD EPYC).", "r²SCAN+rVV10 single point, 3 runs (60 atoms, 9 k-points): from 11 s to 18 s (spin-polarised) on 16 vCPUs (AMD EPYC), summing to 43 s.", "r²SCAN+rVV10 relaxation, 3 runs (60 atoms): from 29 s (48 k-points, 2 steps) to 48 s (9 k-points, 12 steps) on 16 vCPUs (AMD EPYC), summing to 2.0 min.", "r²SCAN+rVV10 single point with band energies, 3 runs (60 atoms, 9 k-points): from 14 s (bands at 10 k-points) to 35 s (bands at 52 k-points) on 16 vCPUs (AMD EPYC), summing to 74 s.", "r²SCAN+rVV10+SOC single point with band energies (60 atoms, 9 k-points, bands at 12 k-points): 47 s on 16 vCPUs (AMD EPYC).", "Together these used 78 vCPU-minutes."]}}